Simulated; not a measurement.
{"material": "amorphous Tm₀.₈Ti₀.₂O₁.₆ on GaN", "family": "amorphous insulators on GaN and silicon carbide", "design": {"channel": "GaN", "host": "Tm", "guest": "Ti", "share": 0.2, "nitrogen": 0}, "what": "one periodic stack of amorphous Tm₀.₈Ti₀.₂O₁.₆ and GaN(0001), with two interfaces", "formula": "Ga120Ti8Tm32H18N120O73", "method": "Quenched from the melt with the learned potential PET-MAD, and partly relaxed in r²SCAN (our DFT code) with the channel's inner planes held. The barriers use this stack's line-up, HSE06 edges for the channel, and dielectric-dependent PBE0 edges for the vibrating glass. The channel is two mirrored halves, whose backs are capped with hydrogen and face each other across a gap.", "check_against_measurements": {"summary": "Barriers for holes were compared with 18 photoemission values from three groups, mostly of simple oxides on GaN. A change of insulator within one group's values was 0.63 eV off, against 1.03 eV for predicting no change, but among the metal oxides alone it was hardly better than predicting no change. Barriers for electrons failed the same check (1.6 eV off, no better than no change), and oxynitrides, the interface's own dipole and the other properties are unchecked.", "properties": {"barrier for holes": {"bar": "missed, with an error in a change of 0.63 eV, where 0.5 was allowed and predicting no change gives 1.03", "least_change_taken_as_resolved": "0.65 eV"}}, "failed": {"barrier for electrons": "an error in a change of 1.63 eV, against a bar of 0.50 and 1.60 for predicting no change"}}, "known_limit": "Against 12 measured cases on GaN and SiC, ten of this method's conduction edges were within about 0.8 eV, as often high as low. MgO's was about 3 eV too low, and that of an oxide of Al and Ti 1.5 eV too high. So a change in the barrier for electrons between insulators was no better than predicting none. Where our DFT code holds a lanthanide's 4f shell in the core, it uses pslibrary's PAW files with an added f projector. That projector was set by agreement with VASP, so a repeat in VASP isn't wholly independent.", "caveats": ["The learned potential treated Tm as Lu. DFT has Tm with its 4f shell in the core, so the edges leave out any 4f levels.", "By our own rule, a cell is partly crystallised if its cations' strongest Bragg peak is over half a perfect crystal's. Glassy ones have 0.15 to 0.4 of it, and some lie between.", "The hybrid's gaps of these glasses can miss those of real films by about 2 eV either way. Silica's is 9.9 eV against a measured 8.9 (Afanas'ev and Stesmans, 2000), and MgO's barriers on GaN are 2.3 eV for holes and 0.1 for electrons, against a measured 1.2 and 2.8 (Supardan and colleagues, 2019)."], "quench_ps": 14.1, "partly_crystallised": false, "strongest_bragg_peak_of_the_cations": 0.317, "barriers_ev": {"electrons": 0.69, "holes": 1.754}, "r2scan_gap_at_one_k_point_ev": 2.041, "largest_force_left_ev_angstrom": 0.091, "structure_from_learned_potential": {"lattice_angstrom": [[9.567, 5.524, 0.0], [-9.567, 5.524, 0.0], [0.0, 0.0, 44.597]], "sites_fractional": [["Ga", 0.9968, 0.5042, 0.6271], ["Ga", 0.1611, 0.8316, 0.6291], ["Ga", 0.0023, 0.0097, 0.6281], ["Ga", 0.161, 0.3408, 0.6275], ["Ga", 0.3382, 0.6731, 0.6266], ["Ga", 0.3306, 0.169, 0.6278], ["Ga", 0.4966, 0.4989, 0.6303], ["Ga", 0.6663, 0.8355, 0.6308], ["Ga", 0.4961, 0.0037, 0.6293], ["Ga", 0.6716, 0.3391, 0.6298], ["Ga", 0.8317, 0.6727, 0.6298], ["Ga", 0.8283, 0.1643, 0.6263], ["N", 0.1664, 0.6684, 0.6142], ["N", 0.3281, 0.0003, 0.6149], ["N", 0.1686, 0.1756, 0.6139], ["N", 0.3334, 0.5021, 0.6143], ["N", 0.5049, 0.8421, 0.6142], ["N", 0.5011, 0.3346, 0.6156], ["N", 0.6623, 0.6672, 0.6158], ["N", 0.8312, 0.9984, 0.614], ["N", 0.6624, 0.17, 0.6145], ["N", 0.8319, 0.5068, 0.6143], ["N", 0.9988, 0.8386, 0.6149], ["N", 0.9927, 0.3356, 0.6132], ["Ga", 0.1666, 0.667, 0.5705], ["Ga", 0.3328, 0.9997, 0.571], ["Ga", 0.1669, 0.1676, 0.5705], ["Ga", 0.3339, 0.5, 0.5707], ["Ga", 0.5019, 0.8353, 0.5708], ["Ga", 0.5006, 0.3339, 0.5713], ["Ga", 0.666, 0.6669, 0.5716], ["Ga", 0.8326, 0.9988, 0.5706], ["Ga", 0.6656, 0.1672, 0.5708], ["Ga", 0.8327, 0.5008, 0.5708], ["Ga", 0.9998, 0.8337, 0.5711], ["Ga", 0.9991, 0.3336, 0.5701], ["N", 0.0, 0.5, 0.5566], ["N", 0.1667, 0.8333, 0.5566], ["N", 0.0, 0.0, 0.5566], ["N", 0.1667, 0.3333, 0.5566], ["N", 0.3333, 0.6667, 0.5566], ["N", 0.3333, 0.1667, 0.5566], ["N", 0.5, 0.5, 0.5566], ["N", 0.6667, 0.8333, 0.5566], ["N", 0.5, 0.0, 0.5566], ["N", 0.6667, 0.3333, 0.5566], ["N", 0.8333, 0.6667, 0.5566], ["N", 0.8333, 0.1667, 0.5566], ["Ga", 0.0, 0.5, 0.5127], ["Ga", 0.1667, 0.8333, 0.5127], ["Ga", 0.0, 0.0, 0.5127], ["Ga", 0.1667, 0.3333, 0.5127], ["Ga", 0.3333, 0.6667, 0.5127], ["Ga", 0.3333, 0.1667, 0.5127], ["Ga", 0.5, 0.5, 0.5127], ["Ga", 0.6667, 0.8333, 0.5127], ["Ga", 0.5, 0.0, 0.5127], ["Ga", 0.6667, 0.3333, 0.5127], ["Ga", 0.8333, 0.6667, 0.5127], ["Ga", 0.8333, 0.1667, 0.5127], ["N", 0.1667, 0.6667, 0.4983], ["N", 0.3333, 1.0, 0.4983], ["N", 0.1667, 0.1667, 0.4983], ["N", 0.3333, 0.5, 0.4983], ["N", 0.5, 0.8333, 0.4983], ["N", 0.5, 0.3333, 0.4983], ["N", 0.6667, 0.6667, 0.4983], ["N", 0.8333, 1.0, 0.4983], ["N", 0.6667, 0.1667, 0.4983], ["N", 0.8333, 0.5, 0.4983], ["N", 0.0, 0.8333, 0.4983], ["N", 1.0, 0.3333, 0.4983], ["Ga", 0.1667, 0.6667, 0.4544], ["Ga", 0.3333, 1.0, 0.4544], ["Ga", 0.1667, 0.1667, 0.4544], ["Ga", 0.3333, 0.5, 0.4544], ["Ga", 0.5, 0.8333, 0.4544], ["Ga", 0.5, 0.3333, 0.4544], ["Ga", 0.6667, 0.6667, 0.4544], ["Ga", 0.8333, 1.0, 0.4544], ["Ga", 0.6667, 0.1667, 0.4544], ["Ga", 0.8333, 0.5, 0.4544], ["Ga", 0.0, 0.8333, 0.4544], ["Ga", 1.0, 0.3333, 0.4544], ["N", 0.0, 0.5, 0.4401], ["N", 0.1667, 0.8333, 0.4401], ["N", 0.0, 0.0, 0.4401], ["N", 0.1667, 0.3333, 0.4401], ["N", 0.3333, 0.6667, 0.4401], ["N", 0.3333, 0.1667, 0.4401], ["N", 0.5, 0.5, 0.4401], ["N", 0.6667, 0.8333, 0.4401], ["N", 0.5, 0.0, 0.4401], ["N", 0.6667, 0.3333, 0.4401], ["N", 0.8333, 0.6667, 0.4401], ["N", 0.8333, 0.1667, 0.4401], ["Ga", 0.0, 0.5, 0.3962], ["Ga", 0.1667, 0.8333, 0.3962], ["Ga", 0.0, 0.0, 0.3962], ["Ga", 0.1667, 0.3333, 0.3962], ["Ga", 0.3333, 0.6667, 0.3962], ["Ga", 0.3333, 0.1667, 0.3962], ["Ga", 0.5, 0.5, 0.3962], ["Ga", 0.6667, 0.8333, 0.3962], ["Ga", 0.5, 0.0, 0.3962], ["Ga", 0.6667, 0.3333, 0.3962], ["Ga", 0.8333, 0.6667, 0.3962], ["Ga", 0.8333, 0.1667, 0.3962], ["N", 0.1667, 0.6667, 0.3818], ["N", 0.3333, 1.0, 0.3818], ["N", 0.1667, 0.1667, 0.3818], ["N", 0.3333, 0.5, 0.3818], ["N", 0.5, 0.8333, 0.3818], ["N", 0.5, 0.3333, 0.3818], ["N", 0.6667, 0.6667, 0.3818], ["N", 0.8333, 1.0, 0.3818], ["N", 0.6667, 0.1667, 0.3818], ["N", 0.8333, 0.5, 0.3818], ["N", 0.0, 0.8333, 0.3818], ["N", 1.0, 0.3333, 0.3818], ["H", 0.3333, 1.0, 0.359], ["H", 0.1667, 0.1667, 0.359], ["H", 0.3333, 0.5, 0.359], ["H", 0.5, 0.8333, 0.359], ["H", 0.6667, 0.6667, 0.359], ["H", 0.6667, 0.1667, 0.359], ["H", 0.8333, 0.5, 0.359], ["H", 0.0, 0.8333, 0.359], ["H", 1.0, 0.3333, 0.359], ["Ga", 0.9972, 0.495, 0.9996], ["Ga", 0.1623, 0.8269, 0.0014], ["Ga", 0.998, 0.9948, 0.0005], ["Ga", 0.1737, 0.3341, 0.9973], ["Ga", 0.3323, 0.6646, 0.997], ["Ga", 0.3276, 0.1536, 0.999], ["Ga", 0.5019, 0.5057, 0.9999], ["Ga", 0.6729, 0.8418, 0.0003], ["Ga", 0.5079, 0.0024, 0.0033], ["Ga", 0.6643, 0.3295, 0.0005], ["Ga", 0.8305, 0.6599, 0.0014], ["Ga", 0.8437, 0.1693, 0.9998], ["N", 0.1657, 0.661, 0.0135], ["N", 0.333, 0.9935, 0.0151], ["N", 0.1669, 0.1642, 0.0134], ["N", 0.3337, 0.5012, 0.0137], ["N", 0.4987, 0.829, 0.0143], ["N", 0.4948, 0.3302, 0.013], ["N", 0.6689, 0.6705, 0.0142], ["N", 0.8374, 0.0022, 0.0157], ["N", 0.6759, 0.1706, 0.0152], ["N", 0.8315, 0.495, 0.0154], ["N", 0.9971, 0.8282, 0.0152], ["N", 0.0084, 0.3354, 0.0139], ["Ga", 0.167, 0.6654, 0.0576], ["Ga", 0.3331, 0.9996, 0.0586], ["Ga", 0.1669, 0.167, 0.0574], ["Ga", 0.3328, 0.5001, 0.0575], ["Ga", 0.4992, 0.8315, 0.058], ["Ga", 0.4989, 0.3328, 0.0575], ["Ga", 0.6669, 0.6673, 0.0581], ["Ga", 0.834, 0.0005, 0.0586], ["Ga", 0.669, 0.168, 0.0586], ["Ga", 0.8335, 0.4993, 0.0585], ["Ga", 0.9996, 0.8329, 0.0585], ["Ga", 0.0017, 0.3337, 0.0576], ["N", 0.0, 0.5, 0.0726], ["N", 0.1667, 0.8333, 0.0726], ["N", 0.0, 0.0, 0.0726], ["N", 0.1667, 0.3333, 0.0726], ["N", 0.3333, 0.6667, 0.0726], ["N", 0.3333, 0.1667, 0.0726], ["N", 0.5, 0.5, 0.0726], ["N", 0.6667, 0.8333, 0.0726], ["N", 0.5, 0.0, 0.0726], ["N", 0.6667, 0.3333, 0.0726], ["N", 0.8333, 0.6667, 0.0726], ["N", 0.8333, 0.1667, 0.0726], ["Ga", 0.0, 0.5, 0.1165], ["Ga", 0.1667, 0.8333, 0.1165], ["Ga", 0.0, 0.0, 0.1165], ["Ga", 0.1667, 0.3333, 0.1165], ["Ga", 0.3333, 0.6667, 0.1165], ["Ga", 0.3333, 0.1667, 0.1165], ["Ga", 0.5, 0.5, 0.1165], ["Ga", 0.6667, 0.8333, 0.1165], ["Ga", 0.5, 0.0, 0.1165], ["Ga", 0.6667, 0.3333, 0.1165], ["Ga", 0.8333, 0.6667, 0.1165], ["Ga", 0.8333, 0.1667, 0.1165], ["N", 0.1667, 0.6667, 0.1308], ["N", 0.3333, 1.0, 0.1308], ["N", 0.1667, 0.1667, 0.1308], ["N", 0.3333, 0.5, 0.1308], ["N", 0.5, 0.8333, 0.1308], ["N", 0.5, 0.3333, 0.1308], ["N", 0.6667, 0.6667, 0.1308], ["N", 0.8333, 1.0, 0.1308], ["N", 0.6667, 0.1667, 0.1308], ["N", 0.8333, 0.5, 0.1308], ["N", 0.0, 0.8333, 0.1308], ["N", 1.0, 0.3333, 0.1308], ["Ga", 0.1667, 0.6667, 0.1747], ["Ga", 0.3333, 1.0, 0.1747], ["Ga", 0.1667, 0.1667, 0.1747], ["Ga", 0.3333, 0.5, 0.1747], ["Ga", 0.5, 0.8333, 0.1747], ["Ga", 0.5, 0.3333, 0.1747], ["Ga", 0.6667, 0.6667, 0.1747], ["Ga", 0.8333, 1.0, 0.1747], ["Ga", 0.6667, 0.1667, 0.1747], ["Ga", 0.8333, 0.5, 0.1747], ["Ga", 0.0, 0.8333, 0.1747], ["Ga", 1.0, 0.3333, 0.1747], ["N", 0.0, 0.5, 0.1891], ["N", 0.1667, 0.8333, 0.1891], ["N", 0.0, 0.0, 0.1891], ["N", 0.1667, 0.3333, 0.1891], ["N", 0.3333, 0.6667, 0.1891], ["N", 0.3333, 0.1667, 0.1891], ["N", 0.5, 0.5, 0.1891], ["N", 0.6667, 0.8333, 0.1891], ["N", 0.5, 0.0, 0.1891], ["N", 0.6667, 0.3333, 0.1891], ["N", 0.8333, 0.6667, 0.1891], ["N", 0.8333, 0.1667, 0.1891], ["Ga", 0.0, 0.5, 0.2329], ["Ga", 0.1667, 0.8333, 0.2329], ["Ga", 0.0, 0.0, 0.2329], ["Ga", 0.1667, 0.3333, 0.2329], ["Ga", 0.3333, 0.6667, 0.2329], ["Ga", 0.3333, 0.1667, 0.2329], ["Ga", 0.5, 0.5, 0.2329], ["Ga", 0.6667, 0.8333, 0.2329], ["Ga", 0.5, 0.0, 0.2329], ["Ga", 0.6667, 0.3333, 0.2329], ["Ga", 0.8333, 0.6667, 0.2329], ["Ga", 0.8333, 0.1667, 0.2329], ["N", 0.1667, 0.6667, 0.2473], ["N", 0.3333, 1.0, 0.2473], ["N", 0.1667, 0.1667, 0.2473], ["N", 0.3333, 0.5, 0.2473], ["N", 0.5, 0.8333, 0.2473], ["N", 0.5, 0.3333, 0.2473], ["N", 0.6667, 0.6667, 0.2473], ["N", 0.8333, 1.0, 0.2473], ["N", 0.6667, 0.1667, 0.2473], ["N", 0.8333, 0.5, 0.2473], ["N", 0.0, 0.8333, 0.2473], ["N", 1.0, 0.3333, 0.2473], ["H", 0.3333, 1.0, 0.2702], ["H", 0.1667, 0.1667, 0.2702], ["H", 0.3333, 0.5, 0.2702], ["H", 0.5, 0.8333, 0.2702], ["H", 0.6667, 0.6667, 0.2702], ["H", 0.6667, 0.1667, 0.2702], ["H", 0.8333, 0.5, 0.2702], ["H", 0.0, 0.8333, 0.2702], ["H", 1.0, 0.3333, 0.2702], ["Tm", 0.8776, 0.1269, 0.7527], ["O", 0.1542, 0.8144, 0.6706], ["O", 0.4669, 0.2823, 0.7845], ["O", 0.0221, 0.0441, 0.6687], ["O", 0.2173, 0.7865, 0.8364], ["Tm", 0.8434, 0.5421, 0.7002], ["Tm", 0.2368, 0.4955, 0.9189], ["O", 0.9927, 0.974, 0.9596], ["O", 0.0565, 0.992, 0.8979], ["O", 0.2159, 0.6056, 0.8776], ["O", 0.5339, 0.0287, 0.9631], ["O", 0.7941, 0.1977, 0.7925], ["Tm", 0.9007, 0.2458, 0.876], ["O", 0.0734, 0.3171, 0.9005], ["O", 0.3593, 0.6904, 0.6669], ["Tm", 0.4556, 0.3291, 0.9399], ["Tm", 0.2779, 0.1186, 0.7597], ["O", 0.6672, 0.8322, 0.7933], ["O", 0.6052, 0.0915, 0.8526], ["O", 0.4449, 0.5478, 0.8979], ["O", 0.3358, 0.6648, 0.9545], ["O", 0.5141, 0.8394, 0.7273], ["Tm", 0.6944, 0.0605, 0.9333], ["Tm", 0.6491, 0.0002, 0.8155], ["O", 0.3225, 0.6769, 0.7777], ["Tm", 0.0577, 0.7106, 0.7616], ["O", 0.3274, 0.1698, 0.6706], ["O", 0.4449, 0.1302, 0.7303], ["O", 0.8318, 0.6346, 0.96], ["O", 0.0601, 0.5332, 0.7919], ["O", 0.9885, 0.5111, 0.6694], ["Tm", 0.9891, 0.8087, 0.9352], ["Tm", 0.2452, 0.6044, 0.829], ["Tm", 0.9421, 0.3191, 0.692], ["O", 0.6732, 0.6926, 0.8471], ["Tm", 0.394, 0.3112, 0.8267], ["O", 0.31, 0.2511, 0.9005], ["Tm", 0.1553, 0.4649, 0.7539], ["O", 0.8364, 0.0522, 0.8981], ["O", 0.6189, 0.5712, 0.7915], ["Ti", 0.0435, 0.197, 0.8169], ["O", 0.486, 0.0135, 0.671], ["Ti", 0.4007, 0.8377, 0.7562], ["O", 0.4409, 0.1011, 0.902], ["O", 0.5955, 0.614, 0.7354], ["Ti", 0.5505, 0.678, 0.8178], ["O", 0.9543, 0.7736, 0.852], ["O", 0.5876, 0.4231, 0.8505], ["Ti", 0.2574, 0.078, 0.8899], ["Ti", 0.5352, 0.45, 0.7557], ["Ti", 0.6056, 0.5636, 0.8853], ["O", 0.6544, 0.4103, 0.7341], ["Tm", 0.8585, 0.8947, 0.8731], ["O", 0.2504, 0.8071, 0.7294], ["Tm", 0.0667, 0.6761, 0.8749], ["O", 0.6919, 0.364, 0.6718], ["O", 0.7757, 0.4248, 0.7906], ["O", 0.7251, 0.7301, 0.9041], ["O", 0.0435, 0.2613, 0.7243], ["O", 0.3293, 0.1248, 0.9577], ["Ti", 0.8996, 0.3906, 0.8086], ["O", 0.5034, 0.5247, 0.9586], ["Tm", 0.3017, 0.9841, 0.6964], ["Tm", 0.1868, 0.6487, 0.693], ["Tm", 0.1766, 0.2196, 0.6949], ["O", 0.9112, 0.7175, 0.7312], ["Tm", 0.3505, 0.9393, 0.9394], ["O", 0.1538, 0.8189, 0.9601], ["Tm", 0.6435, 0.9996, 0.6944], ["O", 0.8821, 0.4585, 0.8455], ["O", 0.4841, 0.4789, 0.6721], ["O", 0.3058, 0.093, 0.8501], ["Tm", 0.4109, 0.9006, 0.8708], ["O", 0.5204, 0.9993, 0.7786], ["O", 0.8771, 0.1692, 0.9592], ["O", 0.6292, 0.4376, 0.9075], ["O", 0.1279, 0.3468, 0.6678], ["O", 0.377, 0.5023, 0.8207], ["O", 0.5003, 0.876, 0.9099], ["O", 0.0562, 0.2617, 0.7797], ["O", 0.7712, 0.279, 0.9059], ["Tm", 0.63, 0.2213, 0.7618], ["O", 0.3709, 0.3381, 0.7331], ["Tm", 0.9306, 0.8783, 0.6988], ["O", 0.884, 0.0523, 0.834], ["Tm", 0.5411, 0.7172, 0.9349], ["O", 0.8348, 0.9366, 0.7339], ["O", 0.961, 0.4722, 0.9582], ["Tm", 0.0313, 0.1512, 0.9327], ["O", 0.6835, 0.8797, 0.9597], ["O", 0.9225, 0.6091, 0.9092], ["O", 0.8085, 0.1476, 0.667], ["O", 0.0131, 0.518, 0.7282], ["O", 0.1783, 0.1469, 0.8096], ["Ti", 0.8222, 0.4766, 0.9391], ["Tm", 0.5086, 0.3181, 0.6948], ["O", 0.1957, 0.3349, 0.9555], ["Tm", 0.7876, 0.5883, 0.8246], ["O", 0.2154, 0.8714, 0.8971], ["Tm", 0.4852, 0.6481, 0.6978], ["O", 0.6535, 0.3424, 0.9589], ["O", 0.1475, 0.0313, 0.7205], ["O", 0.4764, 0.785, 0.8353], ["O", 0.2833, 0.5516, 0.7182], ["O", 0.7542, 0.1835, 0.727], ["O", 0.664, 0.8349, 0.6728], ["Tm", 0.7726, 0.7594, 0.763], ["O", 0.0502, 0.3472, 0.8351], ["Tm", 0.6115, 0.2654, 0.8786], ["Tm", 0.1319, 0.9121, 0.8224], ["O", 0.8397, 0.6894, 0.6713], ["O", 0.2082, 0.9183, 0.7787], ["O", 0.9266, 0.748, 0.7925]]}, "structure_after_r2scan": {"lattice_angstrom": [[9.567, 5.524, 0.0], [-9.567, 5.524, 0.0], [0.0, 0.0, 44.597]], "sites_fractional": [["Ga", 0.9945, 0.5009, 0.6273], ["Ga", 0.1588, 0.828, 0.6287], ["Ga", 0.0007, 0.0082, 0.6282], ["Ga", 0.1595, 0.339, 0.6283], ["Ga", 0.3376, 0.6716, 0.6263], ["Ga", 0.3277, 0.1659, 0.6276], ["Ga", 0.4948, 0.4957, 0.6301], ["Ga", 0.6659, 0.8336, 0.6308], ["Ga", 0.4942, 0.0022, 0.629], ["Ga", 0.6707, 0.337, 0.6292], ["Ga", 0.83, 0.6706, 0.6294], ["Ga", 0.8265, 0.1618, 0.6264], ["N", 0.1648, 0.6651, 0.614], ["N", 0.3257, 0.9976, 0.6147], ["N", 0.1666, 0.1745, 0.614], ["N", 0.3317, 0.5, 0.6144], ["N", 0.5044, 0.841, 0.6143], ["N", 0.4995, 0.3316, 0.6154], ["N", 0.6604, 0.665, 0.6156], ["N", 0.83, 0.9969, 0.6139], ["N", 0.6614, 0.168, 0.6142], ["N", 0.8311, 0.5053, 0.6141], ["N", 0.9973, 0.8372, 0.6149], ["N", 0.9915, 0.3331, 0.6135], ["Ga", 0.1664, 0.6665, 0.5705], ["Ga", 0.3325, 0.9994, 0.5709], ["Ga", 0.1666, 0.1678, 0.5706], ["Ga", 0.3334, 0.4995, 0.5708], ["Ga", 0.502, 0.8353, 0.5709], ["Ga", 0.5004, 0.3335, 0.5713], ["Ga", 0.6657, 0.6667, 0.5716], ["Ga", 0.8325, 0.9987, 0.5706], ["Ga", 0.6655, 0.1669, 0.5708], ["Ga", 0.8328, 0.5008, 0.5707], ["Ga", 0.9995, 0.8338, 0.5711], ["Ga", 0.9991, 0.3334, 0.5703], ["N", 0.0, 0.5, 0.5566], ["N", 0.1667, 0.8333, 0.5566], ["N", 0.0, 0.0, 0.5566], ["N", 0.1667, 0.3333, 0.5566], ["N", 0.3333, 0.6667, 0.5566], ["N", 0.3333, 0.1667, 0.5566], ["N", 0.5, 0.5, 0.5566], ["N", 0.6667, 0.8333, 0.5566], ["N", 0.5, 0.0, 0.5566], ["N", 0.6667, 0.3333, 0.5566], ["N", 0.8333, 0.6667, 0.5566], ["N", 0.8333, 0.1667, 0.5566], ["Ga", 0.0, 0.5, 0.5127], ["Ga", 0.1667, 0.8333, 0.5127], ["Ga", 0.0, 0.0, 0.5127], ["Ga", 0.1667, 0.3333, 0.5127], ["Ga", 0.3333, 0.6667, 0.5127], ["Ga", 0.3333, 0.1667, 0.5127], ["Ga", 0.5, 0.5, 0.5127], ["Ga", 0.6667, 0.8333, 0.5127], ["Ga", 0.5, 0.0, 0.5127], ["Ga", 0.6667, 0.3333, 0.5127], ["Ga", 0.8333, 0.6667, 0.5127], ["Ga", 0.8333, 0.1667, 0.5127], ["N", 0.1667, 0.6667, 0.4983], ["N", 0.3333, 1.0, 0.4983], ["N", 0.1667, 0.1667, 0.4983], ["N", 0.3333, 0.5, 0.4983], ["N", 0.5, 0.8333, 0.4983], ["N", 0.5, 0.3333, 0.4983], ["N", 0.6667, 0.6667, 0.4983], ["N", 0.8333, 1.0, 0.4983], ["N", 0.6667, 0.1667, 0.4983], ["N", 0.8333, 0.5, 0.4983], ["N", 0.0, 0.8333, 0.4983], ["N", 1.0, 0.3333, 0.4983], ["Ga", 0.1667, 0.6667, 0.4544], ["Ga", 0.3333, 1.0, 0.4544], ["Ga", 0.1667, 0.1667, 0.4544], ["Ga", 0.3333, 0.5, 0.4544], ["Ga", 0.5, 0.8333, 0.4544], ["Ga", 0.5, 0.3333, 0.4544], ["Ga", 0.6667, 0.6667, 0.4544], ["Ga", 0.8333, 1.0, 0.4544], ["Ga", 0.6667, 0.1667, 0.4544], ["Ga", 0.8333, 0.5, 0.4544], ["Ga", 0.0, 0.8333, 0.4544], ["Ga", 1.0, 0.3333, 0.4544], ["N", 0.0, 0.5, 0.4401], ["N", 0.1667, 0.8333, 0.4401], ["N", 0.0, 0.0, 0.4401], ["N", 0.1667, 0.3333, 0.4401], ["N", 0.3333, 0.6667, 0.4401], ["N", 0.3333, 0.1667, 0.4401], ["N", 0.5, 0.5, 0.4401], ["N", 0.6667, 0.8333, 0.4401], ["N", 0.5, 0.0, 0.4401], ["N", 0.6667, 0.3333, 0.4401], ["N", 0.8333, 0.6667, 0.4401], ["N", 0.8333, 0.1667, 0.4401], ["Ga", 0.0, 0.5, 0.3962], ["Ga", 0.1667, 0.8333, 0.3962], ["Ga", 0.0, 0.0, 0.3962], ["Ga", 0.1667, 0.3333, 0.3962], ["Ga", 0.3333, 0.6667, 0.3962], ["Ga", 0.3333, 0.1667, 0.3962], ["Ga", 0.5, 0.5, 0.3962], ["Ga", 0.6667, 0.8333, 0.3962], ["Ga", 0.5, 0.0, 0.3962], ["Ga", 0.6667, 0.3333, 0.3962], ["Ga", 0.8333, 0.6667, 0.3962], ["Ga", 0.8333, 0.1667, 0.3962], ["N", 0.1667, 0.6667, 0.3818], ["N", 0.3333, 1.0, 0.3818], ["N", 0.1667, 0.1667, 0.3818], ["N", 0.3333, 0.5, 0.3818], ["N", 0.5, 0.8333, 0.3818], ["N", 0.5, 0.3333, 0.3818], ["N", 0.6667, 0.6667, 0.3818], ["N", 0.8333, 1.0, 0.3818], ["N", 0.6667, 0.1667, 0.3818], ["N", 0.8333, 0.5, 0.3818], ["N", 0.0, 0.8333, 0.3818], ["N", 1.0, 0.3333, 0.3818], ["H", 0.3333, 1.0, 0.359], ["H", 0.1667, 0.1667, 0.359], ["H", 0.3333, 0.5, 0.359], ["H", 0.5, 0.8333, 0.359], ["H", 0.6667, 0.6667, 0.359], ["H", 0.6667, 0.1667, 0.359], ["H", 0.8333, 0.5, 0.359], ["H", 0.0, 0.8333, 0.359], ["H", 1.0, 0.3333, 0.359], ["Ga", 0.0033, 0.4977, 0.0006], ["Ga", 0.1654, 0.8293, 0.0019], ["Ga", 0.0007, 0.9959, 0.0002], ["Ga", 0.1736, 0.3339, 0.998], ["Ga", 0.3345, 0.6652, 0.9989], ["Ga", 0.3348, 0.1608, 0.9999], ["Ga", 0.5048, 0.5063, 0.0007], ["Ga", 0.6728, 0.8399, 0.9995], ["Ga", 0.5076, 0.0014, 0.0034], ["Ga", 0.6668, 0.3289, 0.0011], ["Ga", 0.8337, 0.6622, 0.0031], ["Ga", 0.8426, 0.1673, 0.9995], ["N", 0.1682, 0.6638, 0.0145], ["N", 0.335, 0.9966, 0.0152], ["N", 0.1691, 0.1654, 0.0135], ["N", 0.3346, 0.4998, 0.0144], ["N", 0.5011, 0.8298, 0.0147], ["N", 0.5008, 0.3335, 0.0138], ["N", 0.6714, 0.6714, 0.0147], ["N", 0.8382, 0.0008, 0.0152], ["N", 0.6764, 0.1688, 0.0154], ["N", 0.836, 0.4957, 0.0154], ["N", 0.0003, 0.8305, 0.0156], ["N", 0.0081, 0.3344, 0.0138], ["Ga", 0.1672, 0.666, 0.0582], ["Ga", 0.3334, 0.9999, 0.0586], ["Ga", 0.1669, 0.1671, 0.0575], ["Ga", 0.3327, 0.4997, 0.0578], ["Ga", 0.4998, 0.8319, 0.0582], ["Ga", 0.4998, 0.3334, 0.0579], ["Ga", 0.667, 0.6679, 0.0583], ["Ga", 0.8337, 0.0, 0.0582], ["Ga", 0.6689, 0.1676, 0.0586], ["Ga", 0.834, 0.4991, 0.0587], ["Ga", 0.0001, 0.8336, 0.0588], ["Ga", 0.0013, 0.3332, 0.0577], ["N", 0.0, 0.5, 0.0726], ["N", 0.1667, 0.8333, 0.0726], ["N", 0.0, 0.0, 0.0726], ["N", 0.1667, 0.3333, 0.0726], ["N", 0.3333, 0.6667, 0.0726], ["N", 0.3333, 0.1667, 0.0726], ["N", 0.5, 0.5, 0.0726], ["N", 0.6667, 0.8333, 0.0726], ["N", 0.5, 0.0, 0.0726], ["N", 0.6667, 0.3333, 0.0726], ["N", 0.8333, 0.6667, 0.0726], ["N", 0.8333, 0.1667, 0.0726], ["Ga", 0.0, 0.5, 0.1165], ["Ga", 0.1667, 0.8333, 0.1165], ["Ga", 0.0, 0.0, 0.1165], ["Ga", 0.1667, 0.3333, 0.1165], ["Ga", 0.3333, 0.6667, 0.1165], ["Ga", 0.3333, 0.1667, 0.1165], ["Ga", 0.5, 0.5, 0.1165], ["Ga", 0.6667, 0.8333, 0.1165], ["Ga", 0.5, 0.0, 0.1165], ["Ga", 0.6667, 0.3333, 0.1165], ["Ga", 0.8333, 0.6667, 0.1165], ["Ga", 0.8333, 0.1667, 0.1165], ["N", 0.1667, 0.6667, 0.1308], ["N", 0.3333, 1.0, 0.1308], ["N", 0.1667, 0.1667, 0.1308], ["N", 0.3333, 0.5, 0.1308], ["N", 0.5, 0.8333, 0.1308], ["N", 0.5, 0.3333, 0.1308], ["N", 0.6667, 0.6667, 0.1308], ["N", 0.8333, 1.0, 0.1308], ["N", 0.6667, 0.1667, 0.1308], ["N", 0.8333, 0.5, 0.1308], ["N", 0.0, 0.8333, 0.1308], ["N", 1.0, 0.3333, 0.1308], ["Ga", 0.1667, 0.6667, 0.1747], ["Ga", 0.3333, 1.0, 0.1747], ["Ga", 0.1667, 0.1667, 0.1747], ["Ga", 0.3333, 0.5, 0.1747], ["Ga", 0.5, 0.8333, 0.1747], ["Ga", 0.5, 0.3333, 0.1747], ["Ga", 0.6667, 0.6667, 0.1747], ["Ga", 0.8333, 1.0, 0.1747], ["Ga", 0.6667, 0.1667, 0.1747], ["Ga", 0.8333, 0.5, 0.1747], ["Ga", 0.0, 0.8333, 0.1747], ["Ga", 1.0, 0.3333, 0.1747], ["N", 0.0, 0.5, 0.1891], ["N", 0.1667, 0.8333, 0.1891], ["N", 0.0, 0.0, 0.1891], ["N", 0.1667, 0.3333, 0.1891], ["N", 0.3333, 0.6667, 0.1891], ["N", 0.3333, 0.1667, 0.1891], ["N", 0.5, 0.5, 0.1891], ["N", 0.6667, 0.8333, 0.1891], ["N", 0.5, 0.0, 0.1891], ["N", 0.6667, 0.3333, 0.1891], ["N", 0.8333, 0.6667, 0.1891], ["N", 0.8333, 0.1667, 0.1891], ["Ga", 0.0, 0.5, 0.2329], ["Ga", 0.1667, 0.8333, 0.2329], ["Ga", 0.0, 0.0, 0.2329], ["Ga", 0.1667, 0.3333, 0.2329], ["Ga", 0.3333, 0.6667, 0.2329], ["Ga", 0.3333, 0.1667, 0.2329], ["Ga", 0.5, 0.5, 0.2329], ["Ga", 0.6667, 0.8333, 0.2329], ["Ga", 0.5, 0.0, 0.2329], ["Ga", 0.6667, 0.3333, 0.2329], ["Ga", 0.8333, 0.6667, 0.2329], ["Ga", 0.8333, 0.1667, 0.2329], ["N", 0.1667, 0.6667, 0.2473], ["N", 0.3333, 1.0, 0.2473], ["N", 0.1667, 0.1667, 0.2473], ["N", 0.3333, 0.5, 0.2473], ["N", 0.5, 0.8333, 0.2473], ["N", 0.5, 0.3333, 0.2473], ["N", 0.6667, 0.6667, 0.2473], ["N", 0.8333, 1.0, 0.2473], ["N", 0.6667, 0.1667, 0.2473], ["N", 0.8333, 0.5, 0.2473], ["N", 0.0, 0.8333, 0.2473], ["N", 1.0, 0.3333, 0.2473], ["H", 0.3333, 1.0, 0.2702], ["H", 0.1667, 0.1667, 0.2702], ["H", 0.3333, 0.5, 0.2702], ["H", 0.5, 0.8333, 0.2702], ["H", 0.6667, 0.6667, 0.2702], ["H", 0.6667, 0.1667, 0.2702], ["H", 0.8333, 0.5, 0.2702], ["H", 0.0, 0.8333, 0.2702], ["H", 1.0, 0.3333, 0.2702], ["Tm", 0.8622, 0.1188, 0.7545], ["O", 0.1486, 0.8032, 0.6698], ["O", 0.4613, 0.2715, 0.7823], ["O", 0.016, 0.0414, 0.6686], ["O", 0.189, 0.7749, 0.8364], ["Tm", 0.8368, 0.5366, 0.6996], ["Tm", 0.1677, 0.502, 0.9271], ["O", 0.9986, 0.9756, 0.9593], ["O", 0.0116, 0.9578, 0.8971], ["O", 0.202, 0.6143, 0.8797], ["O", 0.5259, 0.0256, 0.9632], ["O", 0.7524, 0.1805, 0.7925], ["Tm", 0.885, 0.233, 0.8739], ["O", 0.0364, 0.3182, 0.9044], ["O", 0.3582, 0.6876, 0.6666], ["Tm", 0.3902, 0.3384, 0.9367], ["Tm", 0.2659, 0.1069, 0.7585], ["O", 0.6533, 0.8265, 0.7936], ["O", 0.552, 0.0626, 0.8506], ["O", 0.4114, 0.5183, 0.9004], ["O", 0.3249, 0.6565, 0.9573], ["O", 0.5144, 0.8306, 0.7263], ["Tm", 0.6858, 0.0543, 0.9329], ["Tm", 0.6101, 0.9837, 0.8142], ["O", 0.3216, 0.6656, 0.7781], ["Tm", 0.0426, 0.7002, 0.7611], ["O", 0.3178, 0.1605, 0.67], ["O", 0.4365, 0.1228, 0.7281], ["O", 0.8418, 0.6368, 0.962], ["O", 0.0566, 0.537, 0.7925], ["O", 0.9826, 0.5021, 0.6693], ["Tm", 0.9901, 0.8077, 0.9345], ["Tm", 0.2255, 0.5888, 0.8303], ["Tm", 0.9391, 0.3121, 0.6931], ["O", 0.6449, 0.6718, 0.8457], ["Tm", 0.3766, 0.3044, 0.8225], ["O", 0.2289, 0.2045, 0.9043], ["Tm", 0.1497, 0.4634, 0.7546], ["O", 0.8221, 0.0401, 0.8971], ["O", 0.5994, 0.5575, 0.7901], ["Ti", 0.0403, 0.2028, 0.817], ["O", 0.4809, 0.0115, 0.6706], ["Ti", 0.392, 0.8186, 0.7541], ["O", 0.3923, 0.0812, 0.8964], ["O", 0.5911, 0.6067, 0.7338], ["Ti", 0.5291, 0.6675, 0.8164], ["O", 0.9207, 0.7502, 0.851], ["O", 0.565, 0.4027, 0.8487], ["Ti", 0.2075, 0.0514, 0.887], ["Ti", 0.5251, 0.441, 0.7536], ["Ti", 0.5689, 0.5388, 0.8846], ["O", 0.6461, 0.4015, 0.7324], ["Tm", 0.8221, 0.8716, 0.872], ["O", 0.2421, 0.7969, 0.7294], ["Tm", 0.0338, 0.658, 0.8733], ["O", 0.6904, 0.3584, 0.6711], ["O", 0.7743, 0.4262, 0.7865], ["O", 0.6893, 0.7073, 0.9027], ["O", 0.0399, 0.2534, 0.7274], ["O", 0.3417, 0.1474, 0.9586], ["Ti", 0.8877, 0.3796, 0.8044], ["O", 0.5049, 0.53, 0.9602], ["Tm", 0.2907, 0.9746, 0.6956], ["Tm", 0.1815, 0.6399, 0.6921], ["Tm", 0.1733, 0.2153, 0.6957], ["O", 0.8991, 0.7112, 0.7306], ["Tm", 0.3469, 0.9642, 0.9393], ["O", 0.1576, 0.8258, 0.9606], ["Tm", 0.638, 0.9953, 0.6939], ["O", 0.8692, 0.4383, 0.8424], ["O", 0.4796, 0.4708, 0.6716], ["O", 0.2378, 0.0904, 0.8467], ["Tm", 0.3759, 0.8734, 0.8721], ["O", 0.4916, 0.9824, 0.7761], ["O", 0.8697, 0.163, 0.959], ["O", 0.5724, 0.4036, 0.9067], ["O", 0.126, 0.3449, 0.6687], ["O", 0.3592, 0.4914, 0.8197], ["O", 0.4811, 0.8744, 0.911], ["O", 0.0049, 0.2827, 0.785], ["O", 0.7367, 0.2414, 0.9024], ["Tm", 0.6134, 0.2115, 0.7602], ["O", 0.3621, 0.3297, 0.7315], ["Tm", 0.9143, 0.8726, 0.6981], ["O", 0.8829, 0.0584, 0.834], ["Tm", 0.5182, 0.706, 0.934], ["O", 0.8254, 0.9321, 0.7346], ["O", 0.9959, 0.4899, 0.9574], ["Tm", 0.0202, 0.1419, 0.9299], ["O", 0.6711, 0.8669, 0.9588], ["O", 0.8946, 0.5845, 0.9088], ["O", 0.8053, 0.1443, 0.6671], ["O", 0.0072, 0.5114, 0.7281], ["O", 0.1688, 0.1668, 0.7975], ["Ti", 0.8325, 0.4816, 0.9435], ["Tm", 0.5039, 0.3056, 0.6932], ["O", 0.1903, 0.3359, 0.9555], ["Tm", 0.7616, 0.5667, 0.8231], ["O", 0.1731, 0.8531, 0.8986], ["Tm", 0.4813, 0.6413, 0.697], ["O", 0.6792, 0.3399, 0.9599], ["O", 0.1376, 0.0214, 0.7192], ["O", 0.4525, 0.7678, 0.8358], ["O", 0.2816, 0.5506, 0.7188], ["O", 0.7472, 0.1752, 0.7267], ["O", 0.6681, 0.8326, 0.6731], ["Tm", 0.758, 0.751, 0.7626], ["O", 0.0733, 0.3477, 0.8401], ["Tm", 0.5806, 0.2435, 0.8779], ["Tm", 0.0973, 0.8905, 0.8207], ["O", 0.8347, 0.6842, 0.6706], ["O", 0.1827, 0.9079, 0.7781], ["O", 0.9072, 0.735, 0.7922]]}, "definitions": "The barrier for holes is the channel's valence edge less the insulator's, and that for electrons is the insulator's conduction edge less the channel's. By our own rule, the glass's valence edge passes over one filled level for every 20 anions, which in oxides usually puts it 0.2 to 0.7 eV under the highest, and with nitrogen can put it further. Its conduction edge passes over up to as many empty levels that are spread over fewer than ten atoms.", "run_times": ["r²SCAN and HSE06 on the channel's crystal in our DFT code (4 atoms): 11 s on 16 vCPUs (Intel Xeon).", "melt, quench and vibrations of the glass with PET-MAD, 6 runs (104 atoms): 790 to 1,657 s each on 4 vCPUs (AMD EPYC, Intel Xeon).", "r²SCAN relaxation of the glass in our DFT code, 6 runs (104 atoms): 150 to 540 s each on 16 vCPUs (AMD EPYC, Intel Xeon).", "levels of the glass in our DFT code, once with HSE06 and twice with dielectric-dependent PBE0, 6 runs (104 atoms): 313 to 542 s each on 16 vCPUs (AMD EPYC, Intel Xeon).", "melt and quench of the insulator on the channel with PET-MAD, 10 runs (281 atoms): 773 to 3,051 s each on 16 vCPUs (AMD EPYC, Intel Xeon).", "r²SCAN relaxation of the stack in our DFT code, 10 runs (371 atoms): 393 to 1,721 s each on 16 vCPUs (AMD EPYC, Intel Xeon)."]}